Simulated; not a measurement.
{"formula": "SnTa(PO4)3", "space_group": "R3c", "property": "elastic stiffness", "method": {"name": "r²SCAN, from the stresses under small strains with the atoms relaxed, at 0 K", "program": "dft", "known_error": "In our tests of r²SCAN on semiconductors and insulators without moments, the bulk modulus was typically 6% from the measured one (167 crystals), and the shear modulus 4%, mostly too high (57)."}, "notes": ["The values leave out spin–orbit coupling.", "The remaining notes are on the crystal's structure and ground state.", "In a wide-gap oxide of Ti, V, Nb, Ta, Mo or W, the gap in r²SCAN is typically 0 to 15% below the measured edge of absorption, by our tests."], "caution": "Some of these results are doubtful; see the notes after them.", "structure": {"cell": {"a": 8.667, "c": 22.494}, "sites": [["Sn", "6a", 0, 0, -0.0002], ["Ta", "6a", 0, 0, 0.212], ["P", "18b", 0.002, 0.2861, 0.1046], ["O", "18b", 0.0377, 0.2012, 0.7609], ["O", "18b", 0.0401, 0.2094, 0.0498], ["O", "18b", 0.1566, 0.4716, 0.1138], ["O", "18b", 0.1674, 0.4683, 0.826]], "relaxed_in": "r²SCAN", "starting_structure": "a calculated one from the Materials Project"}, "values": {"bulk_modulus_GPa": null, "shear_modulus_GPa": null, "young_modulus_GPa": null, "poisson_ratio": null, "elastically_stable": null, "elastic_constants_GPa": null, "density_g_per_cm3": 3.98}, "ground_state": {"method": "r²SCAN", "program": "dft", "energy_above_hull_meV_per_atom": 0, "magnetic_order": "none"}, "notes_on_the_results": {"notes": ["A strain of about 1% moves atoms by up to 0.16 Å, too far for the stresses to be taken as linear in it, so there are no reliable elastic constants. The crystal is very soft along that motion, or unstable. Atoms of the site O2, counting that element's sites in the structure's order, move furthest, one of them roughly along [02−1], under the strain ε₃ = −1%, ε₄ = +1.5% (x along a and y in the plane of a and b).", "A linear fit to the stresses all the same gives, in GPa, C₁₁ = 208, C₁₂ = 81.2, C₁₃ = 81.0, C₃₃ = 76.9, C₄₄ = 55.8, C₁₄ = −20.3 (atoms relaxed under strains of about 1%, x along a and y in the plane of a and b). Hill's mean of those gives a bulk modulus of 92.7 GPa and a shear modulus of 42.7 GPa. These numbers may be far off, and don't count as results."]}, "run_times": {"this_property": ["r²SCAN relaxation in a fixed cell for the elastic constants, 4 runs (34 atoms, 50 k-points): from 49 s (5 steps) to 91 s (11 steps) on 16 vCPUs (AMD EPYC), summing to 4.3 min."]}}